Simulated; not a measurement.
{"formula": "CuGaO2", "space_group": "Pna2_1", "property": "band gap under pressure", "method": {"name": "r²SCAN, from cells of slightly less and more volume with the shape and atoms relaxed, at 0 K", "program": "dft", "known_error": "In our tests of r²SCAN on nine mostly stiff crystals without moments, the gap's dE/d ln V was on average 1.0 eV from the measured one and its dE/dP 7 meV per GPa, though a soft crystal's error per GPa can be many times that."}, "notes": ["The remaining notes are on the crystal's structure and ground state.", "r²SCAN binds monovalent Cu in oxides too weakly against divalent Cu and the metal, by about 0.1 eV for each Cu atom in our test against measurement. So it makes Cu₂O unstable against CuO and Cu, though the real one is stable.", "r²SCAN puts Cu's and Ag's filled d levels too high, so such a compound's gap is typically 0.8 to 1.5 eV too narrow, and can close."], "caution": "Some of these results are doubtful; see the notes after them.", "values": {"gap_slope_with_pressure_meV_per_GPa": null, "gap_slope_with_log_volume_eV": null, "least_direct_gap_slope_with_log_volume_eV": null, "hydrostatic_bulk_modulus_GPa": null}, "structure": {"cell": {"a": 5.5, "b": 6.618, "c": 5.236}, "sites": [["Cu", "4a", 0.0133, 0.1201, 0], ["Ga", "4a", 0.0799, 0.6229, -0.0384], ["O", "4a", 0.0584, 0.6032, 0.6083], ["O", "4a", 0.1001, 0.1548, 0.5669]], "relaxed_in": "r²SCAN", "starting_structure": "a calculated one from the Materials Project"}, "ground_state": {"method": "r²SCAN", "program": "dft", "energy_above_hull_meV_per_atom": 174, "band_gap_eV": 0.55, "magnetic_order": "none"}, "notes_on_the_results": {"notes": ["Under pressure the stress doesn't follow the strain smoothly, as happens near a transition, so the numbers that follow may be far off, and don't count as results. With 2% less and more volume (steps of 0.02 in ln V), and the shape and atoms relaxed, the pressure changes by +1.68 and −0.48 GPa, which is a bulk modulus of 54.2 GPa. Each 1% of volume changes a by 0.51%, b by −0.02% and c by 0.51%. The r²SCAN gap changes by −93 meV when squeezed and by +148 meV when stretched. Those make no single slope. The squeezed side alone gives a dE/d ln V of 4.65 eV and the stretched side 7.42, and neither counts as a result. The least direct gap changes by −125 meV when squeezed and by +187 meV when stretched. Those make no single slope. The squeezed side alone gives a dE/d ln V of 6.24 eV and the stretched side 9.34, and neither counts as a result.", "Its elastic constants didn't settle whether the structure is mechanically stable, and these results are for it with its symmetry kept.", "The remaining notes are on the crystal's structure and ground state.", "The crystal lies 174 meV per atom above another structure of this formula, one from the Materials Project in space group R-3m."]}, "run_times": {"this_property": ["r²SCAN relaxation in a fixed cell, 8 runs (16 atoms, 200 k-points): from 16 s (4 steps) to 44 s (6 steps) on 16 vCPUs (AMD EPYC), summing to 3.6 min.", "r²SCAN single point with band energies, 3 runs (16 atoms, 120 k-points, bands at 43 k-points): 18 to 21 s each on 4 vCPUs (AMD EPYC), summing to 60 s.", "Together these used 62 vCPU-minutes."]}}